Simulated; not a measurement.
{"formula": "Sr3SiP4", "space_group": "Pnma", "property": "electric field gradients and quadrupole couplings", "method": {"name": "r²SCAN", "program": "dft", "known_error": "In our tests on 74 crystals, 83 quadrupole couplings of various elements lay typically 10% from the measured ones, and within 25% four times in five, though small ones can be far off."}, "notes": ["The gradients are for atoms at rest. Vzz is the tensor's principal value of largest size. A coupling is the size of eQVzz/h, for the isotope's tabulated quadrupole moment Q (Stone, IAEA, INDC(NDS)-0833, 2021). A site's number counts its element's sites in the structure's order.", "The remaining notes are on the crystal's structure and ground state.", "The gap in r²SCAN is typically 20 to 30% too narrow, by our tests."], "values": {"sites": {"Sr1": {"Vzz_1e21_V_per_m2": -4.14, "asymmetry": 0.55, "Vzz_axis": "at 44° to its shortest bond (to P)", "isotope": "87Sr", "quadrupole_coupling_size_MHz": 30.6, "highest_NQR_line_MHz": 4.97}, "Sr2": {"Vzz_1e21_V_per_m2": 7.53, "asymmetry": 0.42, "Vzz_axis": "at 70° to its shortest bond (to P)", "isotope": "87Sr", "quadrupole_coupling_size_MHz": 55.6, "highest_NQR_line_MHz": 9.13}, "Si": {"Vzz_1e21_V_per_m2": -3.23, "asymmetry": 0.63}, "P1": {"Vzz_1e21_V_per_m2": 5.21, "asymmetry": 0.37}, "P2": {"Vzz_1e21_V_per_m2": 6.29, "asymmetry": 0.18}, "P3": {"Vzz_1e21_V_per_m2": 9.47, "asymmetry": 0.73}}}, "structure": {"cell": {"a": 8.101, "b": 10.204, "c": 9.522}, "sites": [["Sr", "4c", 0.1668, 0.25, 0.0823], ["Sr", "8d", 0.0408, 0.5482, 0.3106], ["Si", "4c", 0.2705, 0.25, 0.5473], ["P", "4c", 0.0496, 0.25, 0.4073], ["P", "4c", 0.2065, 0.25, 0.7695], ["P", "8d", 0.1247, 0.5461, 0.9676]], "relaxed_in": "r²SCAN", "starting_structure": "a calculated one from the Alexandria database"}, "ground_state": {"method": "r²SCAN", "program": "dft", "energy_above_hull_meV_per_atom": 60, "magnetic_order": "none"}, "run_times": {"this_property": ["r²SCAN single point with electric field gradients (32 atoms, 54 k-points): 13 s on 16 vCPUs (AMD EPYC)."]}}